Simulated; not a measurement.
{"formula": "Cd3ZnO4", "space_group": "Pmn2_1", "property": "point defect", "of": {"defect": "Cd vacancy", "site": ["Cd", "2a", 0, 0.1581, 0]}, "method": {"name": "HSE06 supercell at one k-point, with the atoms held where r²SCAN left them after a search in PBEsol, and corrected for its size", "program": "VASP 6.6.1, with our DFT code for the band gap and the permittivities, and pydefect 0.10.1 for the correction", "known_error": "This sort of defect wasn't checked systematically, but donors' levels deeper than 0.1 eV were 0.3 eV from measured ones on average, and anion vacancies' 0.5 eV; it binds localised holes less deeply than our study in r²SCAN, by up to 2 eV in the widest gaps."}, "notes": ["VASP then ran HSE06 on six of the defect's structures and on the perfect cell, with the atoms held. Those are the states that were stable in r²SCAN or might become so, and the hybrid hasn't tested any other charge. The valence-band top is the perfect cell's highest level, moved by r²SCAN's step from its k-point to the true top, and the gap of 1.3 eV is HSE06's by our DFT code.", "At a charge of 0 or above, the vacancy's holes can bond the anions around it in many ways. So further starting structures brought those anions together, or moved one towards the empty site. The most promising new structures, if any, were also relaxed in r²SCAN, and count where it finds them clearly lower. A still lower one isn't ruled out.", "Only the nearest neighbours are listed, so longer bonds may be left out.", "The remaining notes are on the crystal's structure and ground state.", "The gap of an oxide of Zn, Cd, In or tetravalent Sn in r²SCAN is often half the real one."], "caution": "Some of these results are doubtful; see the notes after them.", "structure": {"cell": {"a": 7.052, "b": 6.117, "c": 5.57}, "sites": [["Cd", "2a", 0, 0.1581, 0], ["Cd", "4b", 0.2477, 0.3307, 0.498], ["Zn", "2a", 0, 0.8292, 0.4963], ["O", "2a", 0, 0.1361, 0.6028], ["O", "2a", 0, 0.8259, 0.1433], ["O", "4b", 0.233, 0.6771, 0.6003]], "relaxed_in": "r²SCAN", "starting_structure": "a calculated one from the Alexandria database"}, "values": {"host_band_gap_eV": 1.3, "stable_charges": [2, -1, -2], "transition_levels": [{"charges": "+2/-1", "above_valence_band_eV": 0.75, "below_conduction_band_eV": 0.55}, {"charges": "-1/-2", "above_valence_band_eV": 0.9, "below_conduction_band_eV": 0.4}]}, "ground_state": {"method": "r²SCAN", "program": "our DFT code", "energy_above_hull_meV_per_atom": 62, "magnetic_order": "none"}, "notes_on_the_results": {"notes": ["Charges from +4 to −2 were calculated, in a supercell of 64 atoms whose images lie 10.9 Å apart. There, at one mean-value k-point, away from Γ, VASP relaxed 23 defect structures with PBEsol, and then, with r²SCAN, the best at each charge that the defect held. A relaxation stops, often at its first step in the second functional, once it is predicted to gain under 4 meV more in the first or 8 meV in the second, and that gain is counted. One that runs out of steps may have up to 50 meV left. The size correction (after Kumagai and Oba) uses a static permittivity of 10.8 to 11.8 by axis, from our DFT code's perturbation theory with r²SCAN. That functional gives this crystal a direct gap of only 0.27 eV, so the permittivity is a rough one, from a coarse k-mesh that avoids the points of high symmetry. Of two sites it is on the one that is lowest at a charge of −2, by 0.18 eV in PBEsol. Its other charges were started only there, and on another site its levels may differ.", "As the Fermi level rises through the gap, the defect's charge goes from +2 to −1, then −2. (+2/−1) lies 0.75 eV above the valence-band top and 0.55 eV below the conduction-band bottom. It takes more than one electron at once (negative U), and there the charge +1 lies 0.15 eV higher and 0 lies 0.47 eV higher. (−1/−2) lies 0.90 eV above the valence-band top and 0.40 eV below the conduction-band bottom.", "Counting from the valence-band top, the study from r²SCAN's energies, in the same gap, has (+2/−1) at 0.62 eV; (−1/−2) at 0.91 eV. That study's energy at a charge of −1 isn't plain r²SCAN's, whose self-interaction tends to spread a carrier. The trapped hole's energy is taken from its orbital, as calculated in the same structure without that carrier.", "At a charge of −2, its 4 nearest O (at first 2.18 to 2.22 Å away) move by 0.2 to 0.6 Å outwards. At a charge of −1, with one unpaired electron and 72% of the atoms' spin on one O, its 4 nearest O (at first 2.18 to 2.22 Å away) move by 0.1 to 0.6 Å outwards. At a charge of +2, one O atom nearby moves 2.6 Å, into the empty site, and then has 2 O at 1.49 Å.", "At a charge of +1, HSE06 leaves a force of 1.3 eV/Å, net of any in the perfect cell, on an atom of a localised state that misses being stable by 0.15 eV, so that state might gain up to some tenths of an eV by relaxing. With self-interaction taken out, the study in r²SCAN traps a hole 0.91 eV from the valence-band top, at a charge of −1. Methods can differ by half an eV or more on such a carrier, even on one structure."]}, "run_times": {"this_property": ["Our DFT code, r²SCAN single point (16 atoms, 48 k-points): 9 s on 4 vCPUs (AMD EPYC 9R45).", "Our DFT code, HSE06 single point (16 atoms, 64 k-points): 3.6 min on 16 vCPUs (AMD EPYC 7R43).", "Our DFT code, r²SCAN single point with band energies (16 atoms, 72 k-points, bands at 4 k-points): 23 s on 4 vCPUs (Intel Xeon 6975P-C).", "Our DFT code, r²SCAN DFPT permittivity and Born charges with their ground state (16 atoms, 36 k-points): 8.4 min on 4 vCPUs (AMD EPYC 9R45).", "Our DFT code, r²SCAN DFPT Γ-point phonons with their ground state (16 atoms, 36 k-points): 23 min on 16 vCPUs (AMD EPYC).", "pydefect, finite-size charge corrections, 35 runs: 2 to 4 s each on 4 vCPUs, summing to 87 s.", "Its runs, timed or not, include those on the perfect crystal, and the semilocal search for the defect's structures."]}}